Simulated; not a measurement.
{"formula": "Pd8CuGa2", "space_group": "Immm", "property": "relaxed structure and formation energy", "method": {"name": "r²SCAN", "program": "dft", "known_error": "On alloys and other crystals with few anions or none in our tests, it missed measured formation enthalpies by 0.05 eV per atom and volumes by 1.5% on average. Its competing phases and elements may have used any of our builds. Put on one zero, their energies agreed within 0.13 meV per atom in nine of ten, but about one magnetic run in fifty ended in another state."}, "notes": ["A learned potential took the relaxation's first steps, and DFT finished it. No distortion of lower symmetry was looked for, except any that an order of spins or orbitals brings, so the crystal may be unstable against one.", "The hull is built from a list of measured and predicted phases of these elements, in the same method. Most of those were relaxed by a learned potential and then loosely by DFT, which in a few left the potential's cell as it was.", "In our tests the cohesive energies of 22 transition metals missed by 0.4 eV per atom on average, and a compound carries its elements' errors in proportion.", "The states at the Fermi level are averaged over about 0.1 eV.", "A label such as Pd1 counts that element's sites, in the structure's order.", "The formation energy is relative to fcc Pd (ferromagnetic in r²SCAN, unlike the real metal; the moments lower that metal by about 10 meV per Pd atom), fcc Cu and α-Ga.", "Our list of phases has no other structure of this formula, so none was compared."], "values": {"formation_energy_eV_per_atom": -0.362, "energy_above_hull_meV_per_atom": 43, "cohesive_energy_eV_per_atom": 4.21, "band_gap_eV": 0.0, "states_at_fermi_level_per_eV_per_atom": 0.54, "unenhanced_sommerfeld_coefficient_mJ_per_K2_per_mol_of_atoms": 1.27, "density_g_per_cm3": 10.77, "volume_Å3_per_atom": 14.78, "magnetic_order": "none", "dimensions_of_bonding": 3, "is_polar": false, "nearest_neighbours_Å": {"Pd–Ga": 2.57, "Pd–Cu": 2.62}, "neighbours": {"Pd1": "2 Ga at 2.62 Å, 7 Pd (1 at 2.68, 2 at 2.70 and 4 at 2.74 Å) and 2 Cu at 2.94 Å", "Pd2": "2 Cu at 2.62 Å, 8 Pd (2 at 2.70, 2 at 2.75 and 4 at 2.81 Å) and 2 Ga at 2.75 Å [cuboctahedron]", "Pd3": "3 Ga (1 at 2.57 and 2 at 2.58 Å), 1 Cu at 2.67 Å and 8 Pd at 2.74 to 3.07 Å", "Cu": "12 Pd (4 at 2.62, 4 at 2.67 and 4 at 2.94 Å) [cuboctahedron]", "Ga": "10 Pd at 2.57 to 2.75 Å"}, "shortest_distances_of_other_pairs_Å": {"Cu–Ga": 3.53}, "lowest_mixture_of_other_formulas": [{"formula": "Pd4CuGa", "space_group": "Cmmm", "share_of_atoms": 0.545, "formation_energy_eV_per_atom": -0.398, "structure_is_from": "OQMD"}, {"formula": "Pd5Ga", "space_group": "Pnma", "share_of_atoms": 0.318, "formation_energy_eV_per_atom": -0.351, "structure_is_by_analogy": true}, {"formula": "Pd13Ga5", "space_group": "C2/m", "share_of_atoms": 0.136, "formation_energy_eV_per_atom": -0.558, "structure_is_from": "the Materials Project"}], "energy_above_that_mixture_meV_per_atom": 43}, "structure": {"cell": {"a": 4.053, "b": 6.939, "c": 11.562}, "sites": [["Pd", "4g", 0, 0.307, 0], ["Pd", "4i", 0, 0, 0.1439], ["Pd", "8l", 0, 0.2215, 0.3412], ["Cu", "2b", 0, 0.5, 0.5], ["Ga", "4j", 0.5, 0, 0.3052]], "relaxed_in": "r²SCAN", "before_relaxation": {"source": "a calculated one from the Alexandria database", "space_group": "Immm", "cell": {"a": 4.096, "b": 7.006, "c": 11.755}, "sites": [["Pd", "4g", 0, 0.3062, 0], ["Pd", "4i", 0, 0, 0.145], ["Pd", "8l", 0, 0.2218, 0.3413], ["Cu", "2b", 0, 0.5, 0.5], ["Ga", "4j", 0.5, 0, 0.3055]]}}, "notes_on_the_results": {"notes": ["No lower state came from starting with parallel spins."]}, "run_times": {"relaxation_and_ground_state": ["The learned potential PET-MAD, first guess at the structure, which DFT may not use (11 atoms): 11 s on 4 vCPUs (AMD EPYC).", "r²SCAN single point, 5 runs (11 atoms): from 10 s (225 k-points, light settings) to 31 s (225 k-points, spin-polarised, light settings) on 4 vCPUs (Intel Xeon), summing to 1.7 min.", "r²SCAN relaxation (11 atoms, 240 k-points, 5 steps): 10 s on 16 vCPUs (Intel Xeon).", "r²SCAN single point with band energies (11 atoms, 300 k-points, bands at 233 k-points): 45 s on 16 vCPUs (Intel Xeon).", "Together these used 22 vCPU-minutes."]}}